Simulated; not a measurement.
{"material": "amorphous SiO₂/largely crystalline HfO₂ with an oxide layer of 75% Ag and 25% Ti", "family": "dipole layers between amorphous silica and largely crystalline hafnia", "design": {"dopant": "Ag", "codopant": "Ti", "share": 25}, "added_cations_1e14_per_cm2": {"Ag": 5.44, "Ti": 1.81}, "method": "Learned potentials made this structure. NEP89 quenched the two films, and PET-MAD relaxed them, and then, with every mass set to 25 u, melted the middle of the stack at 5000 K, held it at 3200 K for 4.5 ps, cooled it to 1400 K in 9 ps and then to 100 K, and relaxed it. r²SCAN at 500 eV (PAW, Γ point, dipole correction) then relaxed it for up to 12 steps, towards 0.12 eV/Å. Atoms tagged 0 stayed where the potentials put them, and those tagged 2 moved as one body. The undoped stacks' and crystalline oxides' values were calculated beforehand in the DFT code, with the same PAW files. A threshold shift is the vacuum step of a blank, which is the same stack with a layer of HfO₂, less this stack's.", "check_against_measurements": "This method missed its check: for six elements, differences between mean shifts were 0.32 V off, where 0.25 was allowed and predicting no change gives 0.44. That supports a large change's direction, and not its size. The other quantities are unchecked. No measured shift was compared for Ag. Measured with Ti alone, in other stacks: about +0.25 V for 1 nm of its oxide (Maeng et al., Applied Physics Letters 96, 082905, 2010).", "limits": "There is no silicon channel, gate metal or fixed charge, and the layer was put at the interface by hand. The potentials have no explicit long-range electrostatics. PET-MAD's energies favour large dipoles more than r²SCAN's do, so it probably exaggerates differences between layers. The slab's free faces can set its gap. The melt's height is fixed by an assumed volume for each oxide, which the added thickness mostly repeats.", "note": "This is one small glass. Its step scatters from glass to glass by 0.6 to 1.2 V, depending on the layer, so only the mean of many is a prediction. A state's shares are as the DFT code divides it among the atoms, and another division would give other shares.", "zero_of_the_shifts": "The blank only adds HfO₂ to HfO₂, which should shift nothing, yet its vacuum step lies 0.26 ± 0.05 V from that of the stack with no layer, for an unknown cause. So the zero of these shifts is unsure by about that much, and those from the blank were mostly more negative than the measured ones.", "threshold_shift_of_all_cells_V": {"mean": -0.882, "standard_error": 0.079, "cells": 122, "mean_from_the_stack_with_no_layer": -0.603}, "r2SCAN": {"vacuum_step_hafnia_less_silica_eV": 0.177, "slab_gap_eV": 2.317, "highest_filled_state_shares": {"O": 0.57, "Si": 0.0, "Hf": 0.02, "Ti": 0.01, "Ag": 0.39}, "lowest_empty_state_shares": {"O": 0.41, "Si": 0.02, "Hf": 0.06, "Ti": 0.07, "Ag": 0.44}, "threshold_shift_V": -1.127, "largest_force_left_eV_per_angstrom": 0.099, "dopants": {"Ag": {"effective_coordination_number": 2.49, "oxygen_bond_angstrom": 2.219, "share_of_its_oxygens_on_Si": 0.2, "share_of_its_oxygens_on_Hf": 0.7}, "Ti": {"effective_coordination_number": 4.13, "oxygen_bond_angstrom": 1.856, "share_of_its_oxygens_on_Si": 0.12, "share_of_its_oxygens_on_Hf": 0.62}}, "Si_O_Si_bridges": 47, "oxygens_on_one_Si": 2, "O_O_bonds": 0}, "structure_from_the_learned_potentials": {"cell_angstrom": [10.5, 10.5, 29.0], "elements": "O O O O Si O O Si O O O Si O O Si O O Si O O O O O O O O O O Si O Si O Si O O Si O Si O O O O Si O Si O O Si O O Si Si Si O O Si O O O O O Si Si O Si Si O Si Si Si O O O O O O O O O O Hf Hf Hf Hf Hf O Hf O O Hf Hf O O O O O O O O Hf O O O Hf Hf O Hf O O Hf Hf O Hf O O Hf O O O O O O Hf O O Hf Hf Hf O O Hf Hf Hf O Hf O O O O O O O O O O Ti O O Ag Ag Ag Ag Ag Ti O O Ag O O", "tags": "010000101011000010001100101101100111011101101010101010001111111000110110212121212221211122121222221122121221111222212111122112112111222211111221111111111111111", "positions_angstrom": [[1.927, 1.31, 7.864], [7.94, 8.529, 12.239], [3.949, 4.829, 6.093], [0.362, 1.265, 5.743], [1.901, 1.433, 6.231], [4.692, 8.739, 5.609], [6.37, 6.459, 12.419], [2.369, 4.428, 6.223], [1.046, 1.461, 12.303], [0.579, 6.617, 7.667], [0.826, 6.54, 11.903], [5.382, 5.332, 11.778], [9.398, 4.539, 7.444], [5.057, 4.369, 8.294], [8.849, 8.543, 6.289], [2.846, 0.21, 5.717], [0.844, 9.198, 12.21], [0.757, 1.27, 8.981], [10.086, 7.746, 5.568], [2.122, 8.178, 6.088], [9.273, 0.306, 11.945], [8.859, 5.888, 11.958], [7.41, 8.107, 5.656], [7.438, 3.297, 8.669], [5.52, 2.448, 10.172], [5.612, 6.641, 6.903], [4.878, 8.095, 9.983], [2.364, 7.976, 10.388], [5.364, 5.053, 6.863], [0.171, 3.976, 12.074], [3.834, 2.915, 12.741], [6.166, 9.104, 7.727], [8.04, 3.655, 7.192], [2.7, 3.391, 11.67], [10.453, 5.203, 9.778], [8.732, 8.277, 9.425], [9.86, 1.13, 8.176], [0.348, 0.158, 11.644], [4.377, 1.457, 12.204], [0.83, 2.599, 9.919], [2.357, 2.89, 5.67], [8.121, 9.709, 9.889], [7.706, 6.995, 11.675], [6.804, 4.389, 6.382], [1.195, 2.869, 11.475], [1.598, 4.3, 7.679], [3.681, 8.308, 12.636], [5.981, 8.136, 6.419], [6.676, 0.437, 11.715], [1.528, 5.65, 5.468], [5.375, 1.056, 10.956], [9.491, 1.085, 6.589], [6.066, 3.725, 9.393], [8.904, 10.156, 6.137], [3.611, 9.394, 7.915], [0.962, 7.053, 6.15], [4.998, 4.077, 12.747], [10.183, 8.082, 10.129], [7.731, 7.157, 10.046], [0.8, 0.08, 10.081], [6.288, 4.822, 10.545], [7.952, 9.99, 11.481], [3.784, 7.67, 11.144], [8.875, 8.168, 7.863], [4.966, 9.235, 8.806], [0.256, 5.11, 8.182], [4.019, 6.061, 11.326], [10.289, 5.398, 11.389], [3.306, 9.262, 6.315], [0.944, 7.945, 11.117], [4.967, 0.067, 9.757], [8.444, 2.309, 6.369], [2.597, 6.578, 23.47], [4.399, 0.218, 17.859], [2.593, 1.329, 23.473], [9.566, 10.377, 15.795], [6.095, 9.018, 23.528], [9.608, 0.3, 19.913], [4.342, 1.368, 21.518], [2.936, 9.329, 15.713], [9.596, 5.207, 21.998], [4.345, 2.622, 23.102], [0.846, 7.87, 23.1], [9.526, 4.226, 17.999], [7.844, 7.871, 23.1], [0.865, 0.029, 17.928], [0.837, 6.94, 19.389], [9.593, 7.996, 19.283], [7.844, 1.371, 21.517], [0.845, 2.62, 23.101], [0.811, 1.459, 19.376], [2.596, 9.019, 23.532], [2.643, 0.18, 19.788], [0.847, 4.092, 21.712], [0.841, 1.37, 21.516], [2.596, 3.77, 23.53], [9.594, 6.575, 23.47], [7.842, 6.62, 21.515], [2.636, 5.451, 19.876], [2.669, 9.404, 17.997], [6.093, 6.577, 23.47], [9.595, 3.766, 23.523], [2.584, 8.002, 19.546], [2.598, 10.457, 22.003], [9.498, 9.27, 17.417], [6.095, 1.328, 23.473], [6.095, 5.207, 21.999], [10.118, 4.878, 15.993], [9.601, 5.458, 19.743], [7.874, 6.88, 19.341], [4.333, 1.557, 19.386], [7.845, 9.344, 21.712], [6.095, 10.457, 22.002], [9.596, 9.015, 23.523], [6.096, 3.769, 23.527], [7.95, 1.549, 19.362], [4.343, 6.618, 21.513], [1.015, 5.566, 17.892], [4.434, 8.219, 17.853], [9.664, 2.752, 19.431], [6.065, 5.433, 19.849], [4.345, 4.092, 21.713], [4.345, 7.869, 23.1], [7.588, 8.174, 17.64], [2.578, 2.706, 19.693], [7.846, 2.622, 23.101], [6.075, 9.452, 18.317], [6.104, 4.125, 18.294], [4.345, 9.342, 21.714], [4.345, 5.443, 17.854], [2.64, 4.138, 18.321], [4.354, 6.851, 19.373], [9.597, 10.457, 22.0], [0.849, 9.343, 21.714], [2.596, 5.206, 22.0], [7.845, 4.093, 21.711], [7.768, 5.478, 17.866], [4.341, 2.999, 17.824], [6.057, 0.208, 19.895], [1.026, 8.039, 17.519], [6.12, 2.69, 19.661], [9.596, 1.325, 23.473], [0.844, 6.618, 21.516], [4.603, 6.944, 15.03], [6.126, 7.974, 19.727], [0.461, 6.59, 16.197], [3.203, 2.87, 14.249], [7.819, 0.115, 17.957], [3.953, 4.845, 15.359], [0.142, 9.266, 14.362], [0.115, 1.654, 16.166], [6.454, 7.159, 16.074], [1.25, 3.874, 14.946], [3.262, 7.945, 14.521], [1.764, 6.871, 14.891], [9.556, 7.648, 16.015], [2.906, 0.87, 15.108], [7.814, 3.009, 17.765], [0.982, 2.979, 17.687]]}, "structure_after_r2SCAN": {"cell_angstrom": [10.5, 10.5, 29.0], "elements": "O O O O Si O O Si O O O Si O O Si O O Si O O O O O O O O O O Si O Si O Si O O Si O Si O O O O Si O Si O O Si O O Si Si Si O O Si O O O O O Si Si O Si Si O Si Si Si O O O O O O O O O O Hf Hf Hf Hf Hf O Hf O O Hf Hf O O O O O O O O Hf O O O Hf Hf O Hf O O Hf Hf O Hf O O Hf O O O O O O Hf O O Hf Hf Hf O O Hf Hf Hf O Hf O O O O O O O O O O Ti O O Ag Ag Ag Ag Ag Ti O O Ag O O", "tags": "010000101011000010001100101101100111011101101010101010001111111000110110212121212221211122121222221122121221111222212111122112112111222211111221111111111111111", "positions_angstrom": [[1.927, 1.31, 7.864], [7.966, 8.526, 12.22], [3.949, 4.829, 6.093], [0.362, 1.265, 5.743], [1.901, 1.433, 6.231], [4.692, 8.739, 5.609], [6.441, 6.43, 12.363], [2.369, 4.428, 6.223], [1.133, 1.422, 12.285], [0.579, 6.617, 7.667], [0.912, 6.501, 11.859], [5.466, 5.298, 11.741], [9.398, 4.539, 7.444], [5.057, 4.369, 8.294], [8.849, 8.543, 6.289], [2.846, 0.21, 5.717], [0.957, 9.163, 12.168], [0.757, 1.27, 8.981], [10.086, 7.746, 5.568], [2.122, 8.178, 6.088], [9.362, 0.272, 11.953], [8.937, 5.888, 11.972], [7.41, 8.107, 5.656], [7.438, 3.297, 8.669], [5.498, 2.411, 10.109], [5.612, 6.641, 6.903], [4.928, 7.994, 9.852], [2.422, 7.892, 10.314], [5.364, 5.053, 6.863], [0.23, 3.945, 12.054], [3.948, 2.866, 12.69], [6.166, 9.104, 7.727], [8.04, 3.655, 7.192], [2.768, 3.35, 11.674], [10.459, 5.182, 9.768], [8.794, 8.266, 9.432], [9.86, 1.13, 8.176], [0.431, 0.11, 11.643], [4.448, 1.398, 12.174], [0.871, 2.591, 9.916], [2.357, 2.89, 5.67], [8.192, 9.701, 9.886], [7.783, 6.986, 11.667], [6.804, 4.389, 6.382], [1.256, 2.837, 11.474], [1.598, 4.3, 7.679], [3.9, 8.28, 12.466], [5.981, 8.136, 6.419], [6.778, 0.472, 11.67], [1.528, 5.65, 5.468], [5.444, 1.034, 10.939], [9.491, 1.085, 6.589], [6.065, 3.704, 9.378], [8.904, 10.156, 6.137], [3.611, 9.394, 7.915], [0.962, 7.053, 6.15], [5.112, 4.017, 12.669], [10.254, 8.063, 10.103], [7.807, 7.133, 10.038], [0.831, 0.067, 10.056], [6.366, 4.787, 10.509], [8.034, 9.988, 11.48], [3.859, 7.578, 11.018], [8.875, 8.168, 7.863], [4.966, 9.235, 8.806], [0.256, 5.11, 8.182], [4.09, 5.98, 11.25], [10.35, 5.373, 11.389], [3.306, 9.262, 6.315], [1.02, 7.915, 11.091], [4.986, 0.005, 9.799], [8.444, 2.309, 6.369], [3.066, 6.332, 23.104], [4.843, -0.022, 17.497], [3.062, 1.083, 23.107], [9.928, 10.156, 15.433], [6.564, 8.772, 23.162], [10.054, 0.034, 19.5], [4.811, 1.122, 21.152], [3.385, 9.141, 15.45], [10.065, 4.961, 21.632], [4.814, 2.375, 22.737], [1.316, 7.624, 22.734], [9.968, 4.009, 17.681], [8.313, 7.625, 22.734], [1.317, -0.237, 17.566], [1.322, 6.685, 19.049], [10.083, 7.744, 18.867], [8.314, 1.125, 21.152], [1.315, 2.374, 22.735], [1.26, 1.21, 19.009], [3.065, 8.772, 23.166], [3.102, -0.058, 19.432], [1.316, 3.846, 21.346], [1.31, 1.123, 21.15], [3.065, 3.524, 23.164], [10.063, 6.329, 23.104], [8.312, 6.374, 21.15], [3.103, 5.209, 19.507], [3.125, 9.14, 17.726], [6.563, 6.331, 23.104], [10.065, 3.52, 23.158], [3.065, 7.764, 19.278], [3.067, 10.211, 21.638], [9.866, 9.126, 17.11], [6.564, 1.082, 23.107], [6.564, 4.961, 21.633], [10.466, 4.701, 15.702], [10.047, 5.23, 19.408], [8.34, 6.648, 18.989], [4.795, 1.318, 19.03], [8.314, 9.098, 21.346], [6.564, 10.211, 21.637], [10.065, 8.769, 23.158], [6.565, 3.523, 23.161], [8.398, 1.322, 19.006], [4.812, 6.372, 21.147], [1.422, 5.274, 17.582], [4.88, 7.962, 17.513], [10.122, 2.507, 19.09], [6.527, 5.197, 19.482], [4.814, 3.845, 21.347], [4.814, 7.623, 22.734], [8.029, 7.95, 17.301], [3.031, 2.455, 19.345], [8.315, 2.375, 22.735], [6.51, 9.202, 17.966], [6.568, 3.88, 17.943], [4.814, 9.096, 21.348], [4.801, 5.198, 17.507], [3.073, 3.87, 17.98], [4.819, 6.604, 19.035], [10.066, 10.21, 21.635], [1.318, 9.097, 21.348], [3.065, 4.96, 21.634], [8.314, 3.847, 21.345], [8.221, 5.246, 17.522], [4.792, 2.747, 17.479], [6.515, -0.026, 19.525], [1.643, 7.714, 17.185], [6.575, 2.457, 19.31], [10.065, 1.078, 23.107], [1.313, 6.372, 21.15], [5.069, 6.738, 14.689], [6.585, 7.738, 19.378], [0.902, 6.392, 15.906], [3.454, 2.777, 14.222], [8.228, -0.096, 17.577], [4.318, 4.697, 15.317], [1.252, 9.402, 14.591], [0.456, 1.454, 15.787], [6.948, 6.929, 15.687], [1.585, 3.737, 14.765], [3.691, 7.725, 14.292], [2.212, 6.649, 14.578], [10.051, 7.488, 15.756], [3.378, 0.791, 15.135], [8.27, 2.767, 17.424], [1.428, 2.701, 17.343]]}, "run_times": ["melt and quench of 2 cells with the learned potential PET-MAD, 64 runs (159 atoms): 2,038 to 5,096 s each on 4 vCPUs (AMD EPYC, Intel Xeon).", "r²SCAN relaxation, 122 runs (159 atoms): 91 to 1,051 s each on 16 vCPUs (AMD EPYC, Intel Xeon).", "HSE06 single point, 4 runs (159 atoms): 439 to 852 s each on 16 vCPUs (AMD EPYC, Intel Xeon)."]}